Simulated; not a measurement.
{"fragment": "Ir(CH3NC(CH3)NCH2)", "formula": "IrC4H8N2", "face": "Ir(111)", "about": "Part of a network of reactions for the thermal atomic layer deposition of Ir on itself. The slab was cut from the crystal at rev-vdW-DF2's lattice (a = 3.859 Å), and is 11.1 Å thick, with its lowest 67% of atoms held. In rev-vdW-DF2's tests of this slab with Cl, CO and an adatom, a finer k-mesh than the energies' moved an energy of adsorption by up to 0.02 eV (1.0%), a wider cell (where the site was the same) by 0.05 eV (2.3%), and more held layers by 0.06 eV (2.9%), where the percentages are of those energies' mean size.", "method": "Plane-wave PAW DFT. rev-vdW-DF2 made the structures and vibrations, from starts that learned potentials proposed, and r²SCAN+rVV10, optB88-vdW and RPBE are single points on those structures. optB88-vdW is close kin to rev-vdW-DF2, so their agreement shows little, and RPBE has no dispersion, so it binds large fragments too weakly. A star marks what is adsorbed. Each fragment is alone in its cell on a clean face, where a film that grows is crowded and rough. Energies are electronic, with no zero-point energy unless they say so. The slab is Ir96, with its lowest 64 atoms held, in a cell of 1.03 nm² by 30 Å, with a dipole correction. Its k-mesh is 2×2 shifted for structures and 3×3 shifted for energies, which are extrapolated from a Gaussian smearing of 0.2 eV. Each energy had a search for lower electronic states. rev-vdW-DF2's also tested for a magnet, and the other methods have spin only where it found one. Free molecules and solids were relaxed in rev-vdW-DF2 too, in cells and meshes of their own, and each method has one cutoff for them and the slab. Atoms count as bonded within 1.22 times the sum of their covalent radii plus 0.1 Å, and hollows of different stacking aren't told apart. Wavenumbers are with the slab held still, so by the reduced mass the stretch of a bond to one of its atoms is too low, by up to about half where that atom is much the lighter.", "search": "The learned potential PET-MAD relaxed 112 starts, which were made by docking it at random sites. It then tried 96 changes to the lowest. Another learned potential relaxed 144 more starts. DFT relaxed 3 of the proposed structures.", "known_errors": ["Against 9 binding energies of H, O and small molecules on Ru, Rh and Ir, derived from measurements, the mean absolute error was 0.33 eV (29% of the mean size) in rev-vdW-DF2, 0.49 (43%) in r²SCAN+rVV10, 0.33 (29%) in optB88-vdW and 0.29 (25%) in RPBE. In rev-vdW-DF2, all of them were too strong. RPBE's error is mostly that of NH₃ and two alkanes, which it binds too weakly or not at all. In rev-vdW-DF2, 7 differences between them of over 0.2 eV (0.61 on average) were 25% off, and 100% had the right sign. So rev-vdW-DF2 missed our pass mark (0.2 eV and 25%, with differences under 50% off and 85% right in sign). Trends between faces are barely tested. No measured case had a halogen, a precursor or a large ligand, or was on Mo or a compound.", "In all 26 whole reactions that were checked against tabulated enthalpies (of metal halides, carbonyls and RuO₄), all four methods put the way from the gaseous precursor to the film too far uphill, by a mean 1.6 to 1.9 eV a molecule (47% to 57% of the mean size). Their spread doesn't show this error, and how it's shared among the steps is unknown.", "A random 75 early fragments were searched again, about three times as hard and from another seed. In rev-vdW-DF2 that found a state over 0.1 eV lower (3% of a mean formation energy) in 6 of them, by at most 0.8 eV. The larger ones among them had had about 50 to 65 starts on PET-MAD, where later ones have 112."], "first_starts_that_became_something_else_on_PET-MAD": {"Ir* + CH3NC(CH3)NCH2*": 2, "Ir(CH3NC(CH3)NCH)* + H*": 2, "IrH(CH3NC(CH3)NCH)*": 1}, "formation_energy_eV": {"reaction": "Ir(solid) + 4 CH4(g) + 2 NH3(g) → Ir(CH3NC(CH3)NCH2)* + 7 H2(g)", "rev-vdW-DF2": 4.52, "r²SCAN+rVV10": 4.94, "optB88-vdW": 4.38, "RPBE": 6.44, "range": "2.06 eV, 41% of their mean size (0.56 eV without RPBE)", "signs": "agree"}, "in_rev-vdW-DF2": {"bonded": "Ir to 3 Ir; C to 1 Ir; N to 1 Ir", "bonds_to_the_slab_Å": {"Ir1–Ir(s)": [2.42, 2.43, 2.59], "C2–Ir(s)": [2.1], "N5–Ir(s)": [2.06]}, "own_bonds_Å": {"C2–N5": 1.47, "N5–C6": 1.33, "C6–C7": 1.51, "Ir1–N11": 1.98, "C6–N11": 1.36, "N11–C12": 1.47}, "bader_charge_e": -0.16, "bader_charges_e": {"Ir1": 0.2, "C2": 0.18, "N5": -1.04, "C6": 1.0, "C7": 0.02, "N11": -1.04, "C12": 0.33}, "work_function_eV": {"clean": 5.75, "with_it": 3.88}, "d_band_centre_of_the_bonded_atoms_when_clean_eV": -2.13, "largest_move_of_a_slab_atom_Å": 0.16, "wavenumbers_cm-1": "42 74 84 90 99 150 173 188 210 243 249 310 327 399 503 550 593 683 715 835 948 1001 1007 1067 1091 1119 1131 1132 1319 1354 1379 1392 1405 1429 1438 1449 1459 2907 2914 2950 2973 2977 2982 3023 3078", "poses_and_their_eV_above_it_on_the_structures_mesh": [["Ir to 3 Ir; C to 1 Ir; N to 1 Ir", 0.0], ["Ir to 3 Ir; C to 1 Ir; N to 1 Ir", 0.12], ["Ir to 3 Ir; C to 1 Ir; N to 2 Ir", 0.4]], "structure_Å": "Ir1 0.00 0.00 1.85; C2 -0.98 -4.69 2.10; H3 -0.25 -5.40 2.51; H4 -1.93 -4.74 2.66; N5 -0.44 -3.32 2.11; C6 -0.36 -2.65 3.25; C7 -0.60 -3.38 4.55; H8 -1.60 -3.14 4.95; H9 -0.53 -4.46 4.42; H10 0.14 -3.08 5.31; N11 -0.08 -1.32 3.32; C12 0.13 -0.70 4.64; H13 -0.75 -0.81 5.30; H14 0.29 0.38 4.49; H15 1.02 -1.11 5.15; Ir(s) -1.51 -0.57 0.03; Ir(s) 1.49 -0.59 0.04; Ir(s) -0.02 1.90 0.08; Ir(s) -1.37 -5.24 0.11; Ir(s) -0.03 -2.90 0.14"}, "run_times": ["a search for a fragment's poses with the learned potential PET-MAD (111 atoms): 1,023 s on 16 vCPUs (AMD EPYC).", "relaxations with a learned potential, and not DFT (111 atoms): 27 s on one shared H100.", "rev-vdW-DF2 relaxation of a slab, 4 runs (96 to 111 atoms): 58 to 479 s each on 16 vCPUs (AMD EPYC, Intel Xeon).", "rev-vdW-DF2 single point on a slab, with a search for lower electronic states, 3 runs (96 to 111 atoms): 37 to 1,128 s each on 16 vCPUs (AMD EPYC, Intel Xeon).", "r²SCAN+rVV10 single point on a slab, with a search for lower electronic states, 2 runs (96 to 111 atoms): 276 to 599 s each on 16 vCPUs (AMD EPYC, Intel Xeon).", "optB88-vdW single point on a slab, with a search for lower electronic states, 2 runs (96 to 111 atoms): 70 to 107 s each on 16 vCPUs (AMD EPYC).", "RPBE single point on a slab, with a search for lower electronic states, 2 runs (96 to 111 atoms): 52 to 128 s each on 16 vCPUs (AMD EPYC, Intel Xeon).", "rev-vdW-DF2 force constants of an adsorbate by finite differences in the DFT code, 3 runs (111 atoms): 915 to 1,696 s each on 16 vCPUs (AMD EPYC, Intel Xeon)."]}